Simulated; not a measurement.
{"formula": "TlHCl2", "space_group": "I4/mcm", "property": "band gap", "method": {"name": "HSE06, without phonons or spin–orbit coupling, but for the values that name the coupling", "program": "dft", "known_error": "In our tests on ten halides of Tl or Pb, HSE06 without spin–orbit coupling missed the measured gap by 0.3 eV on average, either way."}, "notes": ["The change that spin–orbit coupling makes to the gap is from HSE06 made self-consistent with it.", "In our tests on five halides of Tl or Pb, HSE06's gap with the coupling was 0.4 to 1.0 eV narrower than the measured one.", "Coordinates of k are in the reciprocal axes of the conventional cell."], "structure": {"cell": {"a": 7.031, "c": 7.66}, "sites": [["Tl", "4a", 0, 0, 0.25], ["H", "4d", 0, 0.5, 0], ["Cl", "8h", 0.1563, 0.6563, 0]], "relaxed_in": "r²SCAN+rVV10", "starting_structure": "a calculated one, made by putting other elements into a structure from the Materials Project or the Crystallography Open Database and relaxing it with the learned potential PET-OMat"}, "values": {"band_gap_eV": 3.48, "gap_type": "direct", "valence_top_at": "zone-boundary point k = (0, 0, 1)", "conduction_bottom_at": "zone-boundary point k = (0, 0, 1)", "least_direct_gap_eV": 3.48, "band_gap_with_spin_orbit_eV": 3.23, "least_direct_gap_with_spin_orbit_eV": 3.23}, "ground_state": {"method": "r²SCAN+rVV10", "program": "dft", "energy_above_hull_meV_per_atom": 0, "band_gap_eV": 3.03, "band_gap_with_spin_orbit_eV": 2.76, "magnetic_order": "none"}, "run_times": {"this_property": ["HSE06 single point with band energies (8 atoms, 3×3×3 k-mesh, bands at 1 k-point): 6 s on 16 vCPUs (AMD EPYC).", "HSE06+SOC single point with band energies (8 atoms, 3×3×3 k-mesh, bands at 1 k-point): 20 s on 16 vCPUs (AMD EPYC).", "Together these used 6.9 vCPU-minutes."]}}